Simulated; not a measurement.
{"step": "AlH(CH3)2Br* + TiBr3* → Ti(CH3)Br3* + AlH(CH3)Br*", "face": "γ-TiAl(110)", "about": "Part of a network of reactions for the thermal atomic layer deposition of TiAl on itself. The slab was cut from the crystal at rev-vdW-DF2's lattice (a = 2.808, c = 4.064 Å), and is 8.4 Å thick, with its lowest 57% of atoms held and Al outermost. Its indices are those of the usual four-atom cell, whose a is √2 times that one. In rev-vdW-DF2 it had the lowest surface energy, by only 1 to 3%, of 8 endings of 5 low-index faces that aren't polar, each in its smallest cell, at chemical potentials midway between those of the film's equilibria with its two neighbouring solids. In rev-vdW-DF2's tests of this slab with Cl, CO and an adatom, a finer k-mesh than the energies' moved an energy of adsorption by up to 0.02 eV (1.3%), a wider cell (where the site was the same) by 0.02 eV (1.4%), and more held layers by 0.09 eV (6.0%), where the percentages are of those energies' mean size. The film is taken to be this form of the crystal, though it may grow in another, or be amorphous. The clean slab has no moment in rev-vdW-DF2, but r²SCAN+rVV10 has a magnetic state that is 5 meV an atom lower, which isn't used.", "method": "Plane-wave PAW DFT in our DFT code. rev-vdW-DF2 made the structures and vibrations, from starts that learned potentials proposed, and r²SCAN+rVV10, optB88-vdW and RPBE are single points on those structures. optB88-vdW is close kin to rev-vdW-DF2, so their agreement shows little, and RPBE has no dispersion, so it binds large fragments too weakly. A star marks what is adsorbed. Each fragment is alone in its cell on a clean face, where a film that grows is crowded and rough. Energies are electronic, with no zero-point energy unless they say so. The slab is Al48Ti36, with its lowest 48 atoms held, in a cell of 1.37 nm² by 25 Å, with a dipole correction. Its k-mesh is 2×2 shifted for structures and 3×3 for energies, which are extrapolated from a Gaussian smearing of 0.2 eV. Each energy had a search for lower electronic states. rev-vdW-DF2's also tested for a magnet, and the other methods have spin only where it found one. Wavenumbers are with the slab held still, so by the reduced mass the stretch of a bond to one of its atoms is too low, by up to about half where that atom is much the lighter. Reactants and products are each at their lowest found, and apart, from runs that aren't among those timed here. Atoms count as bonded within 1.22 times the sum of their covalent radii plus 0.1 Å, and hollows of different stacking aren't told apart.", "search": "The learned potential PET-MAD began 36 scans and 80 guesses with the bonds half made, and refined the lowest. Another learned potential climbed from 32 copies of the lowest tops. A second search began from a low pose of AlH(CH3)2Br* that DFT had relaxed. DFT tried 4 of the lowest paths, and a lower one may exist. Moves between sites and conformers are taken to be faster than the step. One calculator jumped between all these structures, which is the likely cause of any warning on its trajectory's energy.", "known_errors": ["Against 15 barriers of small molecules on Ru, Rh, Ir and NiAl, derived from measurements (three are those of functionals that match molecular beams, one of them RPBE), the mean absolute error was 0.41 eV (46% of the mean size) in rev-vdW-DF2, 0.50 (55%) in r²SCAN+rVV10, 0.35 (39%) in optB88-vdW and 0.16 (18%) in RPBE. On average rev-vdW-DF2 put the 7 from the gas 0.56 eV (77%) too low, the 5 splittings on the surface 0.29 eV (31%) too low and the 3 recombinations 0.28 eV (22%) too high. In rev-vdW-DF2, 29 differences between them of over 0.2 eV (0.87 on average) were 58% off, and 86% had the right sign. So rev-vdW-DF2 missed our pass mark (0.2 eV and 25%, with differences under 50% off and 85% right in sign). RPBE met it. Trends between faces are barely tested. No measured case had a halogen, a precursor or a large ligand, or was on Mo or a silicide.", "In all 26 whole reactions that were checked against tabulated enthalpies (of metal halides, carbonyls and RuO₄), all four methods put the way from the gaseous precursor to the film too far uphill, by a mean 1.6 to 1.9 eV a molecule (47% to 57% of the mean size). Their spread doesn't show this error, and how it's shared among the steps is unknown.", "A random 162 steps were searched again on PET-MAD alone, about three times as hard and from another seed. In rev-vdW-DF2 its top was over 0.1 eV lower (about 14% of a typical barrier) in 24, and that much higher in 11. Only 10 of the lower ones were converged saddles that lead to the products, and those were at most 0.5 eV lower.", "As a test of the program alone, VASP made r²SCAN+rVV10 single points on the same structures for 1099 steps of smaller fragments without spin. Its barriers differed from our DFT code's by a mean 0.004 eV (0.6% of their mean size), and by at most 0.03."], "outcome": "On the lowest proposed path DFT couldn't converge this step's saddle, so the barrier is only an estimate, which may be too high or too low. The top is no stationary point: DFT relaxed it with its reacting coordinates held where PET-MAD's path was highest, and with springs on any other bond within the adsorbate that was about to part. ", "reaction_energy_eV": {"rev-vdW-DF2": -0.32, "r²SCAN+rVV10": -0.3, "optB88-vdW": -0.38, "RPBE": -0.34, "range": "0.08 eV, 24% of their mean size (0.08 eV without RPBE)", "signs": "agree"}, "in_rev-vdW-DF2": {"apart": {"AlH(CH3)2Br*": "Al to 4 Al and 1 Ti; C to 1 Al (×2); H to 2 Ti", "TiBr3*": "Ti to 4 Al and 1 Ti; Br to 1 Al (×3)", "AlH(CH3)Br*": "Al to 4 Al and 1 Ti; Br to 1 Al; H to 1 Al", "Ti(CH3)Br3*": "Ti to 4 Al and 1 Ti; Br to 1 Al (×3); C to 1 Al"}, "at_the_top": {"bonds_to_the_slab_Å": {"Al1–Ti(s)": [2.7], "Al1–Al(s)": [2.72, 2.75, 2.92, 3.03], "Br2–Al(s)": [2.7], "C3–Al(s)": [2.46], "C7–Al(s)": [2.21], "H11–Ti(s)": [1.85, 1.9], "H11–Al(s)": [1.98], "Ti12–Ti(s)": [2.7], "Ti12–Al(s)": [2.86, 2.92, 2.93, 2.97], "Br13–Al(s)": [2.6], "Br14–Al(s)": [2.68], "Br15–Al(s)": [2.5]}, "own_bonds_Å": {"Al1–Br2": 2.5, "Al1–C3": 2.07, "Al1–C7": 2.26, "Al1–H11": 1.9, "Ti12–Br13": 2.56, "Ti12–Br14": 2.54, "Ti12–Br15": 2.61}, "bader_charge_e": -2.83, "bader_charges_e": {"Al1": 1.51, "Br2": -0.79, "C3": -0.81, "C7": -0.83, "Ti12": 1.07, "Br13": -0.68, "Br14": -0.67, "Br15": -0.7}, "work_function_eV": {"clean": 4.29, "with_it": 4.42}, "d_band_centre_of_the_bonded_atoms_when_clean_eV": 1.13, "moment_of_the_cell_μB": 0.1, "largest_move_of_a_slab_atom_Å": 0.24, "wavenumbers_cm-1": "89i 34 47 57 58 61 80 94 98 99 111 123 127 155 184 197 209 220 227 251 264 273 295 348 380 429 483 537 571 601 665 1197 1256 1266 1331 1342 1372 1392 1396 2798 2823 2886 2926 2989 3001", "structure_Å": "Al1 0.00 0.00 1.45; Br2 1.10 -1.86 2.70; C3 1.19 1.39 2.42; H4 0.95 1.01 3.43; H5 0.82 2.43 2.35; H6 2.30 1.43 2.45; C7 -1.81 1.02 2.35; H8 -2.85 0.92 2.74; H9 -1.55 2.07 2.59; H10 -1.29 0.38 3.10; H11 0.13 1.14 -0.06; Ti12 -4.30 -0.41 1.55; Br13 -2.66 -2.10 2.55; Br14 -5.48 1.58 2.59; Br15 -6.17 -1.90 2.60; Ti(s) -0.02 -0.28 -1.23; Al(s) 2.09 1.15 0.14; Al(s) -2.18 1.08 0.18; Al(s) 1.94 -1.74 0.14; Al(s) -2.08 -1.69 0.04; Ti(s) -0.12 2.50 -1.36; Ti(s) -4.26 -0.32 -1.15; Al(s) -6.32 1.12 0.08; Al(s) -6.38 -1.73 0.11"}}, "doubts": ["Some of these results are doubtful; see the notes after them."], "notes_on_the_results": {"doubts": ["AlH(CH3)2Br* is 0.21 eV higher in rev-vdW-DF2 in the lowest pose found with no bond past the usual limit.", "TiBr3* has a moment, but r²SCAN+rVV10 would make the whole slab a magnet. So that method ran without spin, and its energy includes rev-vdW-DF2's change with spin, of -0.00 eV.", "TiBr3* has a moment in RPBE that differs from rev-vdW-DF2's by over 2 μB, so that energy may include the slab's own magnetism.", "The top has a moment, but r²SCAN+rVV10 would make the whole slab a magnet. So that method ran without spin, and its energy includes rev-vdW-DF2's change with spin, of 0.00 eV.", "The top has a moment in RPBE that differs from rev-vdW-DF2's by over 2 μB, so that energy may include the slab's own magnetism."]}, "run_times": ["a search for a fragment's poses with the learned potential PET-MAD (95 atoms): 565 s on 16 vCPUs (AMD EPYC).", "a search for a step's saddles with the learned potential PET-MAD, 2 runs (99 atoms): 3,272 to 4,290 s each on 16 vCPUs (AMD EPYC).", "rev-vdW-DF2 search for a saddle and its ends in our DFT code, with the learned potential PET-MAD choosing the steps, 2 runs (99 atoms): 1,836 to 2,715 s each on 16 vCPUs (AMD EPYC, Intel Xeon).", "rev-vdW-DF2 relaxation of a slab in our DFT code (84 atoms): 24 s on 16 vCPUs (AMD EPYC).", "rev-vdW-DF2 single point on a slab in our DFT code, with a search for lower electronic states, 4 runs (84 to 99 atoms): 22 to 1,038 s each on 16 vCPUs (AMD EPYC, Intel Xeon).", "r²SCAN+rVV10 single point on a slab in our DFT code, with a search for lower electronic states, 2 runs (84 to 99 atoms): 85 to 144 s each on 16 vCPUs (AMD EPYC).", "optB88-vdW single point on a slab in our DFT code, with a search for lower electronic states, 2 runs (84 to 99 atoms): 35 to 877 s each on 16 vCPUs (AMD EPYC, Intel Xeon).", "RPBE single point on a slab in our DFT code, with a search for lower electronic states, 2 runs (84 to 99 atoms): 26 to 2,210 s each on 16 vCPUs (AMD EPYC, Intel Xeon).", "searches for saddles and their ends with a learned potential, and not DFT (99 atoms): 12 s on one shared H100.", "rev-vdW-DF2 force constants of an adsorbate by finite differences in our DFT code, 3 runs (99 atoms): 1,495 to 2,887 s each on 16 vCPUs (Intel Xeon)."]}